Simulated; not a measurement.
{"formula": "V3Te4", "space_group": "C2/m", "property": "Bader charges", "method": {"name": "r²SCAN, with Bader's analysis of the density", "program": "our DFT code", "known_error": "In our tests on over 100 crystals, our DFT code's and VASP's mean charges of an element differed by 0.01 e in the median, and by about 0.3 e at most, in perchlorates, where our DFT code's match a calculation with all the electrons."}, "notes": ["A Bader charge is not an oxidation state: in a salt it's usually smaller, and in an alloy it also counts how the atoms share the space.", "Our own script averages the atoms' charges, and gives any maximum of the density on a bond between two like atoms of a non-metal or metalloid to those atoms.", "Electrons between the atoms, as in an electride, count as an atom's unless the density has a maximum there.", "The values leave out spin–orbit coupling.", "The remaining notes are on the crystal's structure and ground state.", "r²SCAN can give a metal moments that are too large, or that the real one lacks, and can choose the wrong order.", "r²SCAN's large moments on V made several metals' volumes over 5% too large in our tests."], "caution": "The crystal's structure or ground state is in some doubt; see the notes after the results.", "structure": {"cell": {"a": 14.365, "b": 3.998, "c": 6.931, "beta": 120.4}, "sites": [["V", "2a", 0, 0, 0], ["V", "4i", 0.2571, 0, 0.2268], ["Te", "4i", 0.1134, 0, 0.7749], ["Te", "4i", 0.3647, 0, 0.7042]], "relaxed_in": "r²SCAN", "starting_structure": "a calculated one from the Alexandria database"}, "values": {"mean_charges_e": {"V": 1.13, "Te": -0.84}, "mean_basin_volumes_Å3": {"V": 12.4, "Te": 33.6}}, "ground_state": {"method": "r²SCAN", "program": "our DFT code", "energy_above_hull_meV_per_atom": 0, "magnetic_order": "ferromagnetic", "kind_of_order_is_decided_in_this_method": false}, "notes_on_the_results": {"notes": ["The remaining notes are on the crystal's structure and ground state.", "The crystal's relaxation moved far from the starting structure.", "Learned potentials relaxed some other structures of this formula and put them higher, and DFT didn't calculate them, so one may still be lower.", "The magnetic order is undecided, since the lowest states are too close to rank with confidence."]}, "run_times": {"this_property": ["Our DFT code, r²SCAN single point with Bader charges (7 atoms, 640 k-points, spin-polarised): 32 s on 16 vCPUs (AMD EPYC)."]}}